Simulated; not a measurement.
{"formula": "ScIr2Ga", "space_group": "P4/mmm", "property": "orbital make-up of the electronic states", "method": {"name": "r²SCAN, with Löwdin's projections of the states", "program": "our DFT code", "known_error": "In our tests on 61 crystals, our DFT code and VASP agreed within 0.05 eV on a centre and 1 point on a share nine times in ten, but another choice of orbitals often changes a share by 10 to 60% of itself, and typically moves a centre by 0.1 eV, or by 0.3 for an early metal's d and 0.7 for a metal's p."}, "notes": ["Our DFT code projects the states on free atoms' orbitals, made orthogonal by Löwdin's method, and our own script averages over energy, so counts and shares are approximate.", "A shell's centre is the mean energy of the middle 80% of its filled states, over all its element's atoms, and its marks are the means around their 10% and 90% points. Its count includes its share of the bonds, so a formally empty shell has one too.", "Energies are from the Fermi level, and states are counted down to −12 eV, or −17 for Sc 3d, Ga 4s and Ga 4p. A shell may have gaps between its marks, so its centre is a mean and needn't be a level. Weight in a distant band can pull a mark far out, and the centre too.", "Densities of states are of both spins, and are converged to about 5%, except beside narrow peaks and in dips. Those at the Fermi level are averaged over about 0.1 eV, so beside a steep edge they take in its tail.", "The rest of the states lies in shells that aren't named, such as most elements' outer s, or in no orbital, as between the atoms. Most metals' empty p shells aren't projected on, so their neighbours' counts and shares take in part of that weight.", "The d shell of Sc is wide enough to take in part of the neighbours' states, so its weight in the filled states and at the Fermi level can be too high.", "These states are calculated without spin–orbit coupling, which would split Ir 5d."], "structure": {"cell": {"a": 3.149, "c": 6.106}, "sites": [["Sc", "1a", 0, 0, 0], ["Ir", "2h", 0.5, 0.5, 0.2646], ["Ga", "1b", 0, 0, 0.5]], "relaxed_in": "r²SCAN", "starting_structure": "a calculated one from the Open Quantum Materials Database"}, "values": {"filled_shells": {"Sc 3d": {"electrons_per_atom": 1.9, "centre_eV": -3.3, "lower_mark_eV": -5.5, "upper_mark_eV": -1.3}, "Ir 5d": {"electrons_per_atom": 8.1, "centre_eV": -3.42, "lower_mark_eV": -5.5, "upper_mark_eV": -1.8}, "Ga 4s": {"electrons_per_atom": 1.1, "centre_eV": -8.38, "lower_mark_eV": -10.7, "upper_mark_eV": -4.0}, "Ga 4p": {"electrons_per_atom": 2.3, "centre_eV": -4.98, "lower_mark_eV": -8.6, "upper_mark_eV": -1.7}}, "states_at_the_fermi_level_per_eV_per_atom": 0.34, "mean_states_per_eV_per_atom_in_ranges_from_the_fermi_level": {"−1.5 to 0 eV": 0.22, "−0.3 to 0 eV": 0.15, "0 to 0.3 eV": 0.43, "0 to 1.5 eV": 0.56}, "shares_at_the_fermi_level_percent": {"Ir 5d": 78, "Ga 4p": 8, "Sc 3d": 6, "Ga 4s": 1, "the rest": 7}, "states_at_the_fermi_level_per_eV_per_atom_of_its_element": {"Sc 3d": 0.082, "Ir 5d": 0.52, "Ga 4s": 0.013, "Ga 4p": 0.1}}, "ground_state": {"method": "r²SCAN", "program": "our DFT code", "energy_above_hull_meV_per_atom": 53, "magnetic_order": "none"}, "notes_on_the_results": {"notes": ["Within 1.5 eV of the Fermi level the density of states, per eV and atom and averaged over about 0.1 eV, is highest (0.72) at +0.85 eV. Within 1.5 eV of the Fermi level it is lowest (0.11) at −0.30 eV.", "The remaining notes are on the crystal's structure and ground state.", "The crystal lies 53 meV per atom above another structure of this formula, one from the Materials Project in space group Fm-3m."]}, "run_times": {"this_property": ["Our DFT code, r²SCAN single point with density of states (4 atoms, 726 k-points, 4,851-point k-mesh for the density of states): 28 s on 4 vCPUs (Intel Xeon)."]}}